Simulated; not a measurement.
{"material": "amorphous SiO₂/largely crystalline HfO₂ with an oxide layer of 75% B and 25% Pm", "family": "dipole layers between amorphous silica and largely crystalline hafnia", "design": {"dopant": "B", "codopant": "Pm", "share": 25}, "added_cations_1e14_per_cm2": {"B": 5.44, "Pm": 1.81}, "method": "Learned potentials made this structure. NEP89 quenched the two films, and PET-MAD relaxed them, and then, with every mass set to 25 u, melted the middle of the stack at 5000 K, held it at 3200 K for 4.5 ps, cooled it to 1400 K in 9 ps and then to 100 K, and relaxed it. r²SCAN in our DFT code at 500 eV (PAW, Γ point, dipole correction) then relaxed it for up to 12 steps, towards 0.12 eV/Å. Atoms tagged 0 stayed where the potentials put them, and those tagged 2 moved as one body. The undoped stacks' and crystalline oxides' values were calculated beforehand in our DFT code, with the same PAW files. A threshold shift is the vacuum step of a blank, which is the same stack with a layer of HfO₂, less this stack's. The learned potential is poor for open 4f shells, so it melted La in place of Pm, and only the DFT relaxation tells the two apart. There Pm is trivalent, with its 4f electrons held in the core, so their levels are left out of the gap.", "check_against_measurements": "This method missed its check: for six elements, differences between mean shifts were 0.32 V off, where 0.25 was allowed and predicting no change gives 0.44. That supports a large change's direction, and not its size. The other quantities are unchecked. No measured shift was compared for B. No measured shift was compared for Pm.", "limits": "There is no silicon channel, gate metal or fixed charge, and the layer was put at the interface by hand. The potentials have no explicit long-range electrostatics. PET-MAD's energies favour large dipoles more than r²SCAN's do, so it probably exaggerates differences between layers. The slab's free faces can set its gap. The melt's height is fixed by an assumed volume for each oxide, which the added thickness mostly repeats.", "note": "This is one small glass. Its step scatters from glass to glass by 0.6 to 1.2 V, depending on the layer, so only the mean of many is a prediction. A state's shares are as our DFT code divides it among the atoms, and another division would give other shares.", "caution": "Some of these results are doubtful; see the notes after them.", "zero_of_the_shifts": "The blank only adds HfO₂ to HfO₂, which should shift nothing, yet its vacuum step lies 0.26 ± 0.05 V from that of the stack with no layer, for an unknown cause. So the zero of these shifts is unsure by about that much, and those from the blank were mostly more negative than the measured ones.", "threshold_shift_of_all_cells_V": {"mean": -0.311, "standard_error": 0.077, "cells": 128, "mean_from_the_stack_with_no_layer": -0.047}, "r2SCAN": {"vacuum_step_hafnia_less_silica_eV": -0.534, "slab_gap_eV": 4.105, "highest_filled_state_shares": {"O": 0.94, "Si": 0.0, "Hf": 0.06, "B": 0.0, "Pm": 0.0}, "lowest_empty_state_shares": {"O": 0.39, "Si": 0.0, "Hf": 0.59, "B": 0.01, "Pm": 0.0}, "threshold_shift_V": -0.473, "largest_force_left_eV_per_angstrom": 0.179, "dopants": {"B": {"effective_coordination_number": 2.81, "oxygen_bond_angstrom": 1.355, "share_of_its_oxygens_on_Si": 0.19, "share_of_its_oxygens_on_Hf": 0.56}, "Pm": {"effective_coordination_number": 5.09, "oxygen_bond_angstrom": 2.346, "share_of_its_oxygens_on_Si": 0.3, "share_of_its_oxygens_on_Hf": 0.6}}, "Si_O_Si_bridges": 44, "oxygens_on_one_Si": 8, "O_O_bonds": 0}, "structure_from_the_learned_potentials": {"cell_angstrom": [10.5, 10.5, 29.0], "elements": "O Si O Si O O O O O O Si O Si O O O O Si O Si O O O Si O O Si O O O O Si Si Si O O Si O Si O O O O O O O Si Si Si O Si O Si Si O Si O O O O Si O Si Si O O O O O O Si O O Hf O O Hf Hf Hf Hf O Hf O O Hf O Hf Hf Hf Hf O Hf O O O Hf O O Hf Hf O O O O O O O O O O O Hf Hf O O O O O Hf O Hf Hf O Hf Hf O O O Hf O O O O O O O Hf O O O O O O O O B B Pm O B O O O B B O O B O O Pm O O O", "tags": "01110011101001001010010001100110000011100011000111010000011110111111101121121222211212222111122112211222212212121121222121121112222112111112121111111111111111111111", "positions_angstrom": [[3.092, 1.121, 7.706], [9.791, 8.642, 11.569], [5.348, 5.902, 9.977], [6.867, 9.041, 11.168], [2.183, 6.984, 5.914], [3.866, 6.94, 7.955], [1.824, 2.379, 9.564], [10.034, 8.145, 10.048], [0.667, 1.378, 11.687], [9.058, 6.115, 8.624], [1.609, 0.066, 11.464], [5.565, 9.463, 7.547], [1.804, 0.98, 8.671], [0.041, 5.717, 10.652], [3.583, 2.873, 5.892], [0.832, 9.074, 6.553], [7.885, 1.478, 10.565], [8.568, 6.41, 7.113], [1.874, 10.348, 9.851], [7.041, 9.083, 8.109], [3.903, 4.361, 8.189], [9.523, 7.496, 12.643], [1.005, 6.893, 8.226], [4.42, 4.039, 6.674], [9.868, 6.897, 6.224], [6.206, 7.737, 11.853], [6.846, 10.428, 14.58], [9.535, 0.22, 5.545], [8.294, 2.97, 8.174], [8.394, 3.313, 13.029], [6.006, 10.388, 11.457], [8.001, 0.454, 6.078], [0.483, 0.132, 6.28], [3.167, 1.306, 6.1], [6.786, 10.088, 5.34], [8.024, 4.979, 6.491], [2.989, 6.687, 11.682], [6.667, 5.287, 12.432], [7.224, 3.816, 12.082], [7.524, 7.674, 7.355], [7.779, 2.079, 5.899], [0.487, 0.898, 7.726], [6.94, 8.713, 9.624], [4.278, 5.959, 12.34], [7.997, 10.326, 7.607], [5.934, 3.531, 6.881], [3.774, 6.914, 6.311], [8.396, 2.838, 9.776], [0.805, 2.706, 10.786], [0.624, 9.404, 12.039], [7.532, 3.424, 6.823], [1.708, 6.32, 12.574], [3.947, 5.738, 9.062], [5.308, 9.598, 5.95], [4.627, 8.132, 5.599], [0.841, 7.464, 6.702], [4.285, 0.281, 5.533], [7.582, 4.021, 10.504], [5.307, 10.075, 14.201], [8.38, 9.421, 11.596], [6.917, 1.187, 11.872], [4.343, 5.45, 5.846], [10.35, 6.697, 9.388], [5.67, 6.214, 11.56], [3.845, 1.193, 16.488], [8.823, 6.916, 14.847], [1.208, 3.838, 11.882], [2.802, 6.023, 10.186], [10.132, 4.558, 19.426], [1.712, 0.873, 5.468], [0.546, 5.298, 12.131], [6.981, 1.078, 15.731], [3.719, 3.066, 21.654], [9.009, 10.248, 19.555], [0.344, 9.796, 18.932], [8.92, 8.312, 23.608], [3.646, 6.268, 16.014], [10.216, 3.061, 23.236], [2.305, 8.314, 22.135], [4.968, 3.062, 23.238], [6.44, 10.062, 21.846], [8.701, 3.103, 19.467], [0.082, 6.864, 18.509], [8.969, 6.561, 21.65], [1.422, 1.146, 18.379], [8.919, 1.314, 23.608], [10.216, 6.561, 23.236], [10.218, 10.061, 23.237], [7.553, 1.312, 22.132], [6.582, 1.276, 17.761], [2.499, 8.026, 19.947], [3.722, 3.164, 19.533], [7.689, 1.336, 19.986], [8.968, 10.061, 21.651], [3.67, 8.315, 23.612], [9.008, 6.389, 19.637], [0.803, 3.135, 14.72], [3.67, 4.818, 23.612], [2.304, 4.815, 22.136], [4.017, 6.611, 19.496], [0.975, 0.743, 16.284], [0.86, 4.812, 23.658], [3.67, 1.315, 23.611], [8.92, 4.813, 23.609], [1.191, 6.564, 21.847], [8.219, 8.257, 19.792], [8.97, 3.062, 21.65], [6.113, 8.311, 23.656], [4.891, 7.158, 17.315], [6.442, 3.061, 21.847], [2.245, 10.063, 14.727], [4.968, 10.061, 23.237], [3.66, 9.206, 13.513], [4.74, 4.819, 19.101], [6.112, 1.312, 23.659], [7.938, 2.753, 17.655], [1.191, 3.062, 21.849], [1.191, 10.064, 21.848], [7.554, 4.812, 22.133], [0.069, 4.385, 16.578], [2.303, 1.313, 22.137], [1.49, 8.318, 18.244], [10.012, 5.391, 13.417], [7.553, 8.312, 22.133], [6.316, 8.413, 18.039], [7.678, 7.541, 16.797], [2.833, 10.049, 17.897], [3.719, 10.063, 21.653], [4.967, 6.561, 23.236], [6.44, 6.561, 21.846], [3.72, 6.565, 21.652], [10.104, 1.639, 19.104], [1.018, 8.791, 16.319], [0.862, 8.312, 23.66], [5.203, 10.038, 17.463], [7.678, 10.098, 18.072], [1.206, 4.922, 18.27], [2.362, 4.895, 20.001], [2.525, 6.475, 17.762], [0.862, 1.311, 23.66], [7.7, 4.894, 19.952], [6.112, 4.811, 23.658], [5.562, 7.824, 19.72], [6.092, 2.58, 12.13], [7.563, 0.718, 13.319], [6.21, 4.706, 15.428], [9.423, 6.626, 13.669], [8.934, 2.801, 15.159], [2.153, 3.088, 18.048], [8.059, 7.85, 15.532], [4.951, 4.813, 15.354], [2.458, 1.461, 20.022], [5.152, 2.041, 18.823], [1.365, 9.983, 15.805], [1.027, 4.156, 15.615], [9.942, 3.059, 10.064], [3.536, 7.609, 14.673], [3.937, 0.083, 17.264], [3.287, 8.259, 11.767], [7.433, 4.543, 15.499], [2.718, 1.881, 14.657], [7.658, 9.047, 14.918], [2.898, 0.333, 12.413], [2.248, 4.778, 15.665]]}, "structure_after_r2SCAN": {"cell_angstrom": [10.5, 10.5, 29.0], "elements": "O Si O Si O O O O O O Si O Si O O O O Si O Si O O O Si O O Si O O O O Si Si Si O O Si O Si O O O O O O O Si Si Si O Si O Si Si O Si O O O O Si O Si Si O O O O O O Si O O Hf O O Hf Hf Hf Hf O Hf O O Hf O Hf Hf Hf Hf O Hf O O O Hf O O Hf Hf O O O O O O O O O O O Hf Hf O O O O O Hf O Hf Hf O Hf Hf O O O Hf O O O O O O O Hf O O O O O O O O B B Pm O B O O O B B O O B O O Pm O O O", "tags": "01110011101001001010010001100110000011100011000111010000011110111111101121121222211212222111122112211222212212121121222121121112222112111112121111111111111111111111", "positions_angstrom": [[3.092, 1.121, 7.706], [9.857, 8.629, 11.601], [5.342, 5.855, 9.968], [6.889, 8.93, 11.148], [2.183, 6.984, 5.914], [3.866, 6.94, 7.955], [1.82, 2.376, 9.552], [10.131, 8.098, 10.099], [0.776, 1.408, 11.733], [9.058, 6.115, 8.624], [1.667, 0.072, 11.419], [5.565, 9.463, 7.547], [1.804, 0.98, 8.671], [-0.016, 5.659, 10.636], [3.583, 2.873, 5.892], [0.832, 9.074, 6.553], [7.894, 1.37, 10.508], [8.568, 6.41, 7.113], [1.871, 10.33, 9.814], [7.041, 9.083, 8.109], [3.903, 4.361, 8.189], [9.609, 7.624, 12.809], [1.005, 6.893, 8.226], [4.42, 4.039, 6.674], [9.868, 6.897, 6.224], [6.275, 7.613, 11.849], [6.97, 10.341, 14.558], [9.535, 0.22, 5.545], [8.294, 2.97, 8.174], [8.486, 3.237, 12.928], [6.03, 10.274, 11.456], [8.001, 0.454, 6.078], [0.483, 0.132, 6.28], [3.167, 1.306, 6.1], [6.786, 10.088, 5.34], [8.024, 4.979, 6.491], [2.99, 6.708, 11.639], [6.592, 5.13, 12.42], [7.237, 3.695, 12.076], [7.524, 7.674, 7.355], [7.779, 2.079, 5.899], [0.487, 0.898, 7.726], [6.901, 8.643, 9.598], [4.245, 5.933, 12.314], [7.997, 10.326, 7.607], [5.934, 3.531, 6.881], [3.774, 6.914, 6.311], [8.385, 2.762, 9.768], [0.82, 2.714, 10.783], [0.67, 9.451, 12.025], [7.532, 3.424, 6.823], [1.679, 6.376, 12.5], [3.947, 5.738, 9.062], [5.308, 9.598, 5.95], [4.627, 8.132, 5.599], [0.841, 7.464, 6.702], [4.285, 0.281, 5.533], [7.525, 3.912, 10.483], [5.462, 9.919, 14.151], [8.409, 9.318, 11.504], [6.996, 1.045, 11.861], [4.343, 5.45, 5.846], [10.361, 6.667, 9.388], [5.66, 6.12, 11.558], [3.785, 1.336, 16.02], [8.962, 6.887, 14.968], [1.256, 3.869, 11.834], [2.786, 6.012, 10.161], [10.012, 4.8, 18.96], [1.712, 0.873, 5.468], [0.545, 5.305, 12.107], [7.089, 1.133, 15.54], [3.574, 3.258, 21.232], [8.936, 10.437, 19.179], [0.266, 9.991, 18.562], [8.774, 8.504, 23.187], [3.68, 6.327, 15.773], [10.071, 3.253, 22.815], [2.16, 8.505, 21.714], [4.823, 3.253, 22.816], [6.294, 10.253, 21.425], [8.642, 3.347, 19.078], [0.067, 7.062, 18.157], [8.823, 6.752, 21.229], [1.316, 1.347, 17.97], [8.774, 1.506, 23.187], [10.071, 6.752, 22.815], [10.072, 10.252, 22.816], [7.408, 1.503, 21.711], [6.525, 1.44, 17.551], [2.378, 8.25, 19.59], [3.579, 3.36, 19.114], [7.561, 1.528, 19.54], [8.823, 10.252, 21.23], [3.525, 8.506, 23.19], [8.811, 6.63, 19.05], [0.793, 3.28, 14.513], [3.524, 5.01, 23.191], [2.158, 5.006, 21.715], [3.88, 6.791, 19.196], [0.846, 0.855, 15.818], [0.715, 5.003, 23.237], [3.524, 1.506, 23.189], [8.774, 5.005, 23.188], [1.046, 6.755, 21.426], [8.037, 8.477, 19.498], [8.825, 3.254, 21.228], [5.968, 8.502, 23.235], [5.101, 7.276, 16.751], [6.296, 3.253, 21.426], [2.248, 10.064, 14.478], [4.822, 10.252, 22.816], [3.767, 9.248, 13.378], [4.586, 5.027, 18.635], [5.967, 1.503, 23.238], [7.806, 2.972, 17.299], [1.045, 3.254, 21.428], [1.046, 10.255, 21.427], [7.409, 5.003, 21.711], [-0.192, 4.388, 16.321], [2.158, 1.505, 21.715], [1.43, 8.543, 17.87], [10.004, 5.421, 13.378], [7.408, 8.504, 21.712], [6.27, 8.581, 17.723], [7.95, 7.444, 17.026], [2.743, 10.228, 17.452], [3.574, 10.254, 21.231], [4.822, 6.752, 22.815], [6.295, 6.753, 21.424], [3.574, 6.756, 21.231], [9.989, 1.825, 18.657], [0.785, 8.911, 15.954], [0.716, 8.504, 23.239], [5.135, 10.24, 17.149], [7.639, 10.229, 17.713], [1.128, 5.19, 17.833], [2.224, 5.099, 19.578], [2.591, 6.781, 17.464], [0.716, 1.503, 23.239], [7.58, 5.091, 19.526], [5.967, 5.002, 23.237], [5.356, 8.098, 19.317], [6.163, 2.418, 12.177], [7.72, 0.503, 13.242], [6.03, 4.591, 15.146], [9.51, 6.664, 13.743], [8.9, 2.876, 15.098], [2.04, 3.268, 17.655], [8.233, 7.783, 15.707], [4.76, 4.662, 15.153], [2.321, 1.633, 19.605], [4.988, 2.216, 18.443], [1.244, 10.053, 15.442], [0.854, 4.28, 15.423], [9.924, 2.986, 10.097], [3.486, 7.619, 14.411], [3.877, 0.271, 16.856], [3.338, 8.27, 11.652], [7.264, 4.513, 15.116], [2.488, 1.842, 14.286], [7.677, 8.965, 15.181], [3.016, 0.385, 12.262], [1.927, 5.118, 15.672]]}, "notes_on_the_results": {"known_limit": "Where our DFT code holds a lanthanide's 4f shell in the core, it uses pslibrary's PAW files with an added f projector. That projector was set by agreement with VASP, so a repeat in VASP isn't wholly independent. "}, "run_times": ["melt and quench of 2 cells with the learned potential PET-MAD, 64 runs (164 atoms): 3,337 to 7,454 s each on 4 vCPUs (AMD EPYC).", "r²SCAN relaxation in our DFT code, 128 runs (164 atoms): 127 to 736 s each on 16 vCPUs (AMD EPYC, Intel Xeon).", "HSE06 single point in our DFT code, 4 runs (164 atoms): 388 to 731 s each on 16 vCPUs (AMD EPYC, Intel Xeon)."]}